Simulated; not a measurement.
{"material": "amorphous Ta₃₈Ni₂₆B₂₂W₁₄", "nominal_atomic_percent": {"B": 22.0, "Ni": 26.0, "Ta": 38.0, "W": 14.0}, "how_its_cells_were_made": "The learned potential PET-MAD-S 1.6 cooled 6 melts of about 100 atoms (starting temperature 4500 K) at 120 K/ps, with its pressure corrected to DFT's, to 45% of their starting temperature, and then to 300 K in a few ps. VASP, in r²SCAN at one k-point, without spin, then relaxed each glass's atoms and volume at 0 K. So fast a quench leaves more disorder than a real glass has, and the composition may really crystallise or unmix.", "cell": "Number 2 of 6. One cell's values scatter about the glass's.", "atoms_in_the_cell": {"B": 22, "Ni": 26, "Ta": 38, "W": 14}, "structure": {"method": "A learned potential's quench, relaxed in r²SCAN by VASP.", "cubic_cell_side_angstrom": 10.995, "positions_angstrom": {"B": [[9.12, 10.74, 10.32], [1.59, 4.9, 5.77], [1.06, 6.4, 2.39], [0.93, 6.42, 5.04], [3.99, 7.49, 4.74], [7.39, 10.29, 9.77], [0.32, 2.54, 3.56], [3.41, 4.87, 9.84], [10.73, 8.43, 9.31], [1.33, 8.37, 10.13], [7.9, 10.2, 6.01], [9.98, 6.79, 9.05], [3.55, 3.38, 8.88], [6.57, 0.2, 8.47], [2.41, 10.35, 2.32], [1.44, 10.02, 5.82], [8.37, 4.51, 1.59], [8.14, 2.29, 4.17], [6.18, 9.19, 2.42], [9.67, 0.86, 0.54], [5.78, 10.97, 1.95], [6.01, 3.55, 6.57]], "Ni": [[10.59, 4.87, 9.25], [0.84, 3.18, 6.23], [0.77, 8.12, 6.19], [6.3, 5.06, 1.43], [10.66, 7.83, 1.87], [0.87, 7.04, 8.39], [9.9, 5.66, 2.26], [0.38, 9.97, 2.6], [4.3, 1.44, 4.36], [0.09, 4.62, 4.36], [9.09, 9.34, 2.94], [5.19, 7.87, 6.39], [7.75, 6.6, 6.03], [7.12, 3.55, 8.23], [6.89, 6.51, 10.56], [3.28, 1.53, 10.15], [3.11, 9.04, 6.33], [9.36, 3.49, 3.1], [4.25, 9.7, 1.54], [6.3, 2.84, 4.75], [3.11, 0.47, 6.33], [4.67, 6.23, 10.83], [2.42, 2.96, 3.5], [10.06, 2.14, 5.08], [9.19, 6.01, 10.95], [5.63, 7.35, 8.79]], "Ta": [[4.34, 9.72, 3.92], [7.04, 2.35, 1.84], [2.65, 10.29, 10.63], [0.13, 1.04, 9.73], [6.95, 8.94, 7.76], [7.89, 7.44, 1.79], [9.84, 2.98, 7.97], [7.85, 10.44, 1.13], [8.63, 8.38, 10.12], [7.2, 8.47, 4.63], [1.76, 8.36, 3.95], [10.01, 10.06, 5.1], [5.08, 7.05, 2.67], [3.86, 1.31, 1.89], [5.74, 8.76, 10.9], [4.31, 10.13, 8.45], [2.79, 5.6, 3.88], [10.49, 5.64, 6.73], [7.8, 1.51, 6.64], [9.54, 8.19, 7.17], [9.19, 10.66, 8.12], [3.21, 7.45, 9.25], [7.06, 0.21, 3.9], [1.69, 0.66, 4.19], [7.92, 1.63, 9.84], [9.67, 0.94, 2.86], [8.0, 5.93, 8.3], [3.1, 5.14, 1.19], [4.86, 3.87, 3.06], [1.01, 1.29, 1.44], [1.64, 3.37, 10.46], [0.64, 6.26, 10.98], [5.57, 10.86, 6.17], [4.95, 5.11, 8.07], [5.09, 3.26, 10.67], [2.5, 7.95, 1.16], [7.57, 5.38, 3.64], [3.61, 3.45, 5.99]], "W": [[9.87, 7.16, 4.35], [0.29, 0.73, 6.76], [7.64, 4.22, 10.49], [1.29, 9.65, 8.18], [2.85, 6.56, 6.48], [5.54, 0.5, 10.7], [8.41, 4.04, 5.79], [5.4, 5.61, 5.32], [1.94, 4.74, 8.12], [5.13, 1.88, 8.07], [9.86, 3.17, 0.42], [2.14, 1.89, 7.98], [10.91, 9.74, 0.16], [0.79, 4.11, 2.01]]}}, "density": {"method": "The volume that VASP's r²SCAN gave after the learned potential's quench.", "known_error": "Against 31 measured amorphous metals it was 3% high on average, and its root-mean-square error in a change was 9%.", "g_per_cm3": 14.0}, "resistivity": {"method": "Calculated by the Kubo–Greenwood formula, in r²SCAN without spin, by our plane-wave PAW DFT code, at 500 eV on a shifted 3×3×3 mesh. The formula's delta function is broadened to a half-width of 0.1 eV at 1/e of its height. The conductivity is averaged over the axes. The structure is VASP's relaxed one, with no thermal motion, so the temperature enters only by the Fermi function. Spin–orbit coupling, localisation beyond the cell, and a real sample's impurities, voids and surfaces are left out.", "known_error": "It narrowly missed our bar on 93 measured amorphous metals with under 40% of Mn, Fe and Co. It was about 10% low on average, and the root-mean-square error of the logarithm was 26% (32% among films), against 53% for one constant. By a split made afterwards, the 71 that are based on transition metals give 21% against 28%, with 83% of clearly different pairs in the right order, where our bar is 85%. All ten that measure over 300 µΩ cm came out at 0.4 to 0.7 of that. Only one of the 93 held nitrogen, and none was a boride or phosphide of an early transition metal.", "cautions": ["Some of these results are doubtful; see the notes after them."], "at_300_k_microohm_cm": 182.0, "at_other_broadenings_microohm_cm": {"0.05 eV": 196.0, "0.2 eV": 177.0, "0.4 eV": 168.0}, "notes_on_the_results": {"cautions": ["In this cell, the program found no broadening at which the conductivity is level at 300 K.", "Among the checked alloys that were calculated at 100 to 200 µΩ cm, one constant did as well as this method (22%), so a small difference from another such alloy may not be real."]}}, "density_of_states": {"method": "Our sums over the same levels, in r²SCAN without spin, by our plane-wave PAW DFT code, each broadened by exp(−x²/s²) with s = 0.15 eV, and counting both spins.", "known_error": "It wasn't checked against measurements. A measured Sommerfeld coefficient is larger than the bare one, by the electrons' coupling to vibrations and spins.", "at_the_fermi_level_per_ev_and_atom": 0.59}, "run_times": ["r²SCAN ground state and Kubo–Greenwood sums in our DFT code (100 atoms): 222 s on 16 vCPUs (AMD EPYC)."]}